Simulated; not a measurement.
{"formula": "CsNa2MoF6", "space_group": "P2_1/c", "property": "orbital make-up of the electronic states", "method": {"name": "r²SCAN+U (U = 2.7 eV on Mo), with Löwdin's projections of the states", "program": "our DFT code", "known_error": "In our tests on eleven compounds of Cr to Ni, VASP's U, which acts on other orbitals than our DFT code's, gave the d states 1 to 9 points more of the valence edge, in one made the lowest empty state another band's, and moved the d states' centre up by up to 0.4 eV and the anion's p down by up to 0.6 in the five where those were compared, while another choice of orbitals often changes a share by 10 to 60% of itself."}, "notes": ["Our DFT code projects the states on free atoms' orbitals, made orthogonal by Löwdin's method, and our own script averages over energy, so counts and shares are approximate.", "A shell's centre is the mean energy of the middle 80% of its filled states, over all its element's atoms, and its marks are the means around their 10% and 90% points. Its count includes its share of the bonds, so a formally empty shell has one too.", "What a shell has below the lowest energy that is counted, as in the 2s bands of N, O and F, is left out, so its count can be short.", "Energies are from the valence-band top, and states are counted down to −12 eV, or −17 for Cs 5p. A shell may have gaps between its marks, so its centre is a mean and needn't be a level. Weight in a distant band can pull a mark far out, and the centre too.", "The U lowers the filled states of the shell that it acts on and raises the empty ones, so these figures depend on its size.", "The shares of the highest filled and the lowest empty state are means over any states that are degenerate with them. Those within 0.3 eV can differ, since a flatter band nearby can outweigh that state.", "The empty d shell of Cs isn't projected on, so the other atoms' shares take in part of that weight.", "These states are calculated without spin–orbit coupling, which would split Cs 5p.", "The remaining notes are on the crystal's structure and ground state.", "The gap in r²SCAN+U may be too narrow, but a U on Mo or W can also open a gap in a crystal that is really a metal.", "r²SCAN+U can choose the wrong magnetic order, or give one to a crystal that really has none."], "caution": "Some of these results are doubtful; see the notes after them.", "structure": {"cell": {"a": 6.394, "b": 6.245, "c": 10.574, "beta": 126.53}, "sites": [["Cs", "2a", 0, 0, 0], ["Na", "4e", 0.3132, 0.034, 0.7894], ["Mo", "2d", 0.5, 0, 0.5], ["F", "4e", 0.1107, 0.5824, 0.8406], ["F", "4e", 0.4111, 0.1902, 0.015], ["F", "4e", 0.4854, 0.627, 0.1772]], "relaxed_in": "r²SCAN+U (U = 2.7 eV on Mo)", "starting_structure": "a calculated one from the Alexandria database"}, "values": {"filled_shells": {"Cs 5p": {"electrons_per_atom": 5.9, "centre_eV": -7.53, "lower_mark_eV": -7.7, "upper_mark_eV": -6.2}, "Mo 4d": {"electrons_per_atom": 3.9, "centre_eV": -2.44, "lower_mark_eV": -5.6, "upper_mark_eV": 0.0}, "F 2p": {"electrons_per_atom": 5.7, "centre_eV": -4.16, "lower_mark_eV": -5.4, "upper_mark_eV": -3.3}}, "shares_within_0.3_eV_of_the_valence_band_top_percent": {"Mo 4d": 68, "F 2p": 29, "the rest": 3}, "shares_within_0.3_eV_of_the_conduction_band_bottom_percent": {"Mo 4d": 5, "F 2p": 1, "the rest": 94}, "shares_of_the_highest_filled_state_percent": {"Mo 4d": 66, "F 2p": 31, "the rest": 3}, "shares_of_the_lowest_empty_state_percent": {"Mo 4d": 2, "the rest": 98}, "other_spins_edge_below_the_valence_band_top_eV": 3.14, "other_spins_edge_above_the_conduction_band_bottom_eV": 0.1, "top_and_bottom_have_opposite_spins": false}, "ground_state": {"method": "r²SCAN+U", "program": "our DFT code", "energy_above_hull_meV_per_atom": 59, "magnetic_order": "ferromagnetic", "kind_of_order_is_decided_in_this_method": false}, "notes_on_the_results": {"notes": ["The highest energy at which Cs 5p holds most of the states is −7.40 eV, and the next band begins 1.45 eV above that.", "The rest of the states lies in shells that aren't named, such as most elements' outer s, or in no orbital, as between the atoms. At the conduction-band bottom it is so large that the named shells are a poor description. Most metals' empty p shells aren't projected on, so their neighbours' counts and shares take in part of that weight.", "The remaining notes are on the crystal's structure and ground state.", "The magnetic order is undecided, since the lowest states are too close to rank with confidence.", "The gap depends on the order: in r²SCAN+U and on the same k-points, another state, with opposed spins and no net moment, has a gap that is 0.05 eV wider."]}, "run_times": {"this_property": ["Our DFT code, r²SCAN+U single point with density of states (20 atoms, 48 k-points, 567-point k-mesh for the density of states, spin-polarised): 2.2 min on 16 vCPUs (Intel Xeon)."]}}